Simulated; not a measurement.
{"formula": "Pb3Te2I2", "space_group": "C2/m", "property": "orbital make-up of the electronic states", "method": {"name": "r²SCAN+rVV10, with Löwdin's projections of the states", "program": "our DFT code", "known_error": "In our tests on 61 crystals, our DFT code and VASP agreed within 0.05 eV on a centre and 1 point on a share nine times in ten, but another choice of orbitals often changes a share by 10 to 60% of itself, and typically moves a centre by 0.1 eV, or by 0.3 for an early metal's d and 0.7 for a metal's p."}, "notes": ["Our DFT code projects the states on free atoms' orbitals, made orthogonal by Löwdin's method, and our own script averages over energy, so counts and shares are approximate.", "A shell's centre is the mean energy of the middle 80% of its filled states, over all its element's atoms, and its marks are the means around their 10% and 90% points. Its count includes its share of the bonds, so a formally empty shell has one too.", "Energies are from the valence-band top, and states are counted down to −17 eV. A shell may have gaps between its marks, so its centre is a mean and needn't be a level. Weight in a distant band can pull a mark far out, and the centre too.", "The shares of the highest filled and the lowest empty state are means over any states that are degenerate with them. Those within 0.3 eV can differ, since a flatter band nearby can outweigh that state.", "The rest of the states lies in shells that aren't named, such as most elements' outer s, or in no orbital, as between the atoms.", "These states are calculated without spin–orbit coupling, which would split I 5p, Pb 6p and Te 5p, and could mix or swap the make-up of the band edges.", "The remaining notes are on the crystal's structure and ground state.", "Without spin–orbit coupling, the gap in r²SCAN+rVV10 of a compound of Pb, Bi or Po can be far wider than the real one, as it is in PbTe and Bi₂Te₃.", "With spin–orbit coupling a gap in r²SCAN+rVV10 is usually too narrow, so it needn't be nearer the real one than the gap without."], "values": {"filled_shells": {"Pb 6s": {"electrons_per_atom": 2.0, "centre_eV": -7.53, "lower_mark_eV": -9.7, "upper_mark_eV": -2.2}, "Pb 6p": {"electrons_per_atom": 1.7, "centre_eV": null, "lower_mark_eV": null, "upper_mark_eV": -1.2}, "Te 5s": {"electrons_per_atom": 1.8, "centre_eV": -10.47, "lower_mark_eV": -11.4, "upper_mark_eV": -7.1}, "Te 5p": {"electrons_per_atom": 4.4, "centre_eV": -1.78, "lower_mark_eV": -4.9, "upper_mark_eV": -0.6}, "I 5p": {"electrons_per_atom": 5.3, "centre_eV": -2.38, "lower_mark_eV": -3.8, "upper_mark_eV": -1.1}}, "shares_within_0.3_eV_of_the_valence_band_top_percent": {"Te 5p": 65, "Pb 6s": 17, "I 5p": 8, "Pb 6p": 8, "the rest": 2}, "shares_within_0.3_eV_of_the_conduction_band_bottom_percent": {"Pb 6p": 75, "Te 5s": 10, "I 5p": 4, "Te 5p": 3, "the rest": 8}, "shares_of_the_highest_filled_state_percent": {"Te 5p": 72, "Pb 6s": 18, "I 5p": 6, "Pb 6p": 2, "the rest": 2}, "shares_of_the_lowest_empty_state_percent": {"Pb 6p": 76, "Te 5s": 12, "I 5p": 2, "Te 5p": 1, "the rest": 9}}, "structure": {"cell": {"a": 15.104, "b": 4.577, "c": 7.922, "beta": 98.75}, "sites": [["Pb", "2a", 0, 0, 0], ["Pb", "4i", 0.2554, 0, 0.7725], ["Te", "4i", 0.374, 0, 0.1263], ["I", "4i", 0.1162, 0, 0.3774]], "relaxed_in": "r²SCAN+rVV10", "starting_structure": "a calculated one from the Alexandria database"}, "ground_state": {"method": "r²SCAN+rVV10", "program": "our DFT code", "energy_above_hull_meV_per_atom": 27, "magnetic_order": "none"}, "notes_on_the_results": {"notes": ["Part of Pb 6p lies far down, among the s bands, which pull its lower mark down to −10.5 eV, and can pull its centre too, which comes out at −3.37 eV, so neither is given as a value."]}, "run_times": {"this_property": ["Our DFT code, r²SCAN+rVV10 single point with density of states (7 atoms, 144 k-points, 1,183-point k-mesh for the density of states): 74 s on 16 vCPUs (Intel Xeon)."]}}